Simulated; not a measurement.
{"formula": "La2NiPdO6", "space_group": "C2/m", "property": "orbital make-up of the electronic states", "method": {"name": "r²SCAN+U (U = 2.4 eV on Ni), with Löwdin's projections of the states", "program": "our DFT code", "known_error": "In our tests on eleven compounds of Cr to Ni, VASP's U, which acts on other orbitals than our DFT code's, gave the d states 1 to 9 points more of the valence edge, in one made the lowest empty state another band's, and moved the d states' centre up by up to 0.4 eV and the anion's p down by up to 0.6 in the five where those were compared, while another choice of orbitals often changes a share by 10 to 60% of itself."}, "notes": ["Our DFT code projects the states on free atoms' orbitals, made orthogonal by Löwdin's method, and our own script averages over energy, so counts and shares are approximate.", "A shell's centre is the mean energy of the middle 80% of its filled states, over all its element's atoms, and its marks are the means around their 10% and 90% points. Its count includes its share of the bonds, so a formally empty shell has one too.", "What a shell has below the lowest energy that is counted, as in the 2s bands of N, O and F, is left out, so its count can be short.", "Energies are from the valence-band top, and states are counted down to −12 eV. A shell may have gaps between its marks, so its centre is a mean and needn't be a level. Weight in a distant band can pull a mark far out, and the centre too.", "The U lowers the filled states of the shell that it acts on and raises the empty ones, so these figures depend on its size.", "The shares of the highest filled and the lowest empty state are means over any states that are degenerate with them. Those within 0.3 eV can differ, since a flatter band nearby can outweigh that state.", "The rest of the states lies in shells that aren't named, such as most elements' outer s, or in no orbital, as between the atoms. Most metals' empty p shells aren't projected on, so their neighbours' counts and shares take in part of that weight.", "The d shell of La is wide enough to take in part of the neighbours' states, so its weight in the filled states can be too high.", "The f shell of La is empty in the free atom, so its count is mixed in from other states, and its weight in the filled states depends much on the projection.", "The remaining notes are on the crystal's structure and ground state.", "In our tests on oxides of divalent Mn or Ni, the gap in r²SCAN with a U was mostly too narrow, by up to 1.8 eV.", "r²SCAN+U can choose the wrong magnetic order, or give one to a crystal that really has none."], "structure": {"cell": {"a": 9.669, "b": 5.509, "c": 5.645, "beta": 125.57}, "sites": [["La", "4i", 0.2501, 0, 0.741], ["Ni", "2a", 0, 0, 0], ["Pd", "2d", 0, 0.5, 0.5], ["O", "4i", 0.2521, 0, 0.1645], ["O", "8j", 0.0509, 0.2505, 0.3028]], "relaxed_in": "r²SCAN+U (U = 2.4 eV on Ni)", "starting_structure": "a calculated one from the Alexandria database"}, "values": {"filled_shells": {"La 5d": {"electrons_per_atom": 1.1, "centre_eV": -2.86, "lower_mark_eV": -5.2, "upper_mark_eV": -0.7}, "La 4f": {"electrons_per_atom": 0.2, "centre_eV": -2.01, "lower_mark_eV": -4.5, "upper_mark_eV": -0.6}, "Ni 3d": {"electrons_per_atom": 8.1, "centre_eV": -2.83, "lower_mark_eV": -5.3, "upper_mark_eV": -0.8}, "Pd 4d": {"electrons_per_atom": 7.9, "centre_eV": -3.62, "lower_mark_eV": -5.8, "upper_mark_eV": -0.4}, "O 2p": {"electrons_per_atom": 4.9, "centre_eV": -2.51, "lower_mark_eV": -5.3, "upper_mark_eV": -0.6}}, "shares_within_0.3_eV_of_the_valence_band_top_percent": {"O 2p": 59, "Pd 4d": 24, "Ni 3d": 10, "La 5d": 3, "La 4f": 1, "the rest": 3}, "shares_within_0.3_eV_of_the_conduction_band_bottom_percent": {"Pd 4d": 40, "O 2p": 37, "Ni 3d": 10, "La 5d": 2, "La 4f": 1, "the rest": 11}, "shares_of_the_highest_filled_state_percent": {"O 2p": 62, "Pd 4d": 29, "Ni 3d": 4, "La 5d": 2, "La 4f": 1, "the rest": 2}, "shares_of_the_lowest_empty_state_percent": {"Pd 4d": 42, "O 2p": 38, "La 4f": 2, "Ni 3d": 2, "La 5d": 1, "the rest": 14}}, "ground_state": {"method": "r²SCAN+U", "program": "our DFT code", "energy_above_hull_meV_per_atom": 9, "magnetic_order": "antiferromagnetic"}, "notes_on_the_results": {"notes": ["The remaining notes are on the crystal's structure and ground state.", "The crystal lies 9 meV per atom above another structure of this formula, one from Alexandria in space group P2_1/c."]}, "run_times": {"this_property": ["Our DFT code, r²SCAN+U single point with density of states (20 atoms, 108 k-points, 864-point k-mesh for the density of states, spin-polarised): 99 s on 16 vCPUs (AMD EPYC)."]}}